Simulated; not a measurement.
{"formula": "CsRb2KSb2O5", "space_group": "Cm", "property": "relaxed structure and formation energy", "method": {"name": "r²SCAN", "program": "dft", "known_error": "On oxides and halides in our tests, it missed measured formation enthalpies by 0.07 eV per atom and volumes by 1% on average. Its competing phases and elements may have used any of our builds. Put on one zero, their energies agreed within 0.13 meV per atom in nine of ten, but about one magnetic run in fifty ended in another state."}, "notes": ["A learned potential took the relaxation's first steps, and DFT finished it. No distortion of lower symmetry was looked for, except any that an order of spins or orbitals brings, so the crystal may be unstable against one.", "The values with spin–orbit coupling rest on a further run, with no atom moved. All the others leave it out.", "The hull is built from a list of measured and predicted phases of these elements, in the same method. Most of those were relaxed by a learned potential and then loosely by DFT, which in a few left the potential's cell as it was.", "A label such as Rb1 counts that element's sites, in the structure's order.", "Our list of phases has no other structure of this formula, so none was compared.", "The gap in r²SCAN is typically 20 to 30% too narrow, by our tests."], "structure": {"cell": {"a": 10.201, "b": 6.673, "c": 7.893, "beta": 98.18}, "sites": [["Cs", "2a", 0, 0, 0], ["Rb", "2a", 0.3286, 0, 0.362], ["Rb", "2a", 0.6602, 0, 0.6522], ["K", "2a", 0.9922, 0, 0.5011], ["Sb", "2a", 0.3596, 0, 0.8337], ["Sb", "2a", 0.6535, 0, 0.1986], ["O", "2a", 0.5445, 0, 0.9659], ["O", "4b", 0.0785, 0.2793, 0.3061], ["O", "4b", 0.3855, 0.2204, 0.6872]], "relaxed_in": "r²SCAN", "before_relaxation": {"source": "a calculated one from the Open Quantum Materials Database", "space_group": "Cm", "cell": {"a": 10.117, "b": 6.654, "c": 7.843, "beta": 96.9}, "sites": [["Cs", "2a", 0, 0, 0], ["Rb", "2a", 0.3323, 0, 0.3593], ["Rb", "2a", 0.6595, 0, 0.6469], ["K", "2a", 0.9995, 0, 0.506], ["Sb", "2a", 0.3536, 0, 0.8356], ["Sb", "2a", 0.6594, 0, 0.1898], ["O", "2a", 0.5424, 0, 0.9611], ["O", "4b", 0.0864, 0.2758, 0.3049], ["O", "4b", 0.3787, 0.2235, 0.6852]]}}, "values": {"formation_energy_eV_per_atom": -1.645, "energy_above_hull_meV_per_atom": 14, "cohesive_energy_eV_per_atom": 3.67, "band_gap_eV": 3.19, "gap_is_direct": true, "least_direct_gap_eV": 3.19, "density_g_per_cm3": 4.16, "volume_Å3_per_atom": 24.17, "magnetic_order": "none", "formation_energy_with_spin_orbit_eV_per_atom": -1.64, "band_gap_with_spin_orbit_eV": 3.18, "least_direct_gap_with_spin_orbit_eV": 3.18, "dimensions_of_bonding": 3, "is_polar": true, "nearest_neighbours_Å": {"Sb–O": 1.91, "K–O": 2.65, "Rb–O": 2.89, "Cs–O": 3.07}, "neighbours": {"Cs": "6 O (2 at 3.07, 2 at 3.18 and 2 at 3.38 Å)", "Rb1": "6 O (2 at 2.94, 2 at 3.03 and 2 at 3.14 Å)", "Rb2": "7 O at 2.89 to 3.21 Å", "K": "4 O (2 at 2.65 and 2 at 2.70 Å) [KO₄ square]", "Sb1 and Sb2": "3 O at 1.91 to 2.02 Å [SbO₃ trigonal pyramid]", "O1": "2 Sb at 2.01 and 2.02 Å (146° apart), 1 Rb at 2.89 Å and 2 Cs at 3.38 Å", "O2 and O3": "1 Sb at 1.91 Å, 1 K at 2.65 to 2.70 Å, 3 Rb at 2.94 to 3.21 Å and 1 Cs at 3.07 to 3.18 Å"}, "shortest_distances_of_other_pairs_Å": {"Rb–Sb": 3.56, "Rb–K": 3.75, "Cs–Sb": 3.79, "Rb–Rb": 3.81, "Sb–Sb": 3.85, "K–Sb": 3.91, "Cs–K": 3.93}, "lowest_mixture_of_other_formulas": [{"formula": "Rb4Sb2O5", "space_group": "Pnma", "share_of_atoms": 0.5, "formation_energy_eV_per_atom": -1.651, "structure_is_from": "the Materials Project"}, {"formula": "K4Sb2O5", "space_group": "Pnma", "share_of_atoms": 0.25, "formation_energy_eV_per_atom": -1.679, "structure_is_from": "the Materials Project"}, {"formula": "Cs4Sb2O5", "space_group": "Pnma", "share_of_atoms": 0.25, "formation_energy_eV_per_atom": -1.652, "structure_is_by_analogy": true}], "energy_above_that_mixture_meV_per_atom": 14}, "notes_on_the_results": {"notes": ["Through its 3 O, each Sb shares a corner with 1 Sb (Sb–O–Sb 146°). That count leaves out Cs, Rb and K.", "The formation energy is relative to bcc Cs, bcc Rb, bcc K, rhombohedral Sb and O₂ molecules.", "No moments survive from a start with parallel spins.", "The band gap is direct, at Γ."]}, "run_times": {"relaxation_and_ground_state": ["The learned potential PET-MAD, first guess at the structure, which DFT may not use (11 atoms): 11 s on 4 vCPUs (Intel Xeon).", "r²SCAN single point, 3 runs (11 atoms): from 7 s (24 k-points) to 20 s (144 k-points) on 4 vCPUs (AMD EPYC), summing to 39 s.", "r²SCAN relaxation (11 atoms, 36 k-points, 5 steps): 16 s on 4 vCPUs (Intel Xeon).", "r²SCAN single point with band energies (11 atoms, 36 k-points, bands at 77 k-points): 9 s on 16 vCPUs (AMD EPYC).", "r²SCAN single point with band energies (11 atoms, 36 k-points, bands at 5 k-points): 9 s on 4 vCPUs (AMD EPYC).", "r²SCAN+SOC single point with band energies (11 atoms, 24 k-points, bands at 11 k-points): 11 s on 16 vCPUs (AMD EPYC).", "Together these used 10 vCPU-minutes."]}}